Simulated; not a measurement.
{"formula": "ZrCoGe", "space_group": "P4/nmm", "property": "magnetic ground state among collinear orders", "method": {"name": "r²SCAN", "program": "dft", "known_error": "On metals of V to Ni other than oxides and halides in our tests, it told rightly whether a magnet has a net moment or is an antiferromagnet in 82 of 96, made strong magnets' net moments 14% too large on average, and gave moments to 13 of 22 that have no magnetic order. Its competing phases and elements may have used any of our builds. Put on one zero, their energies agreed within 0.13 meV per atom in nine of ten, but about one magnetic run in fifty ended in another state."}, "notes": ["The moments are spins alone, and a site's is that within a sphere whose radius is about 0.4 of its atom's shortest bond.", "The polarisation is averaged over about 0.1 eV.", "Moments that are too large can reverse the polarisation's sign, as they do in iron.", "r²SCAN puts the magnetic metals Cr, Fe and Co too low in energy beside many of their compounds, so one that has been made can seem unstable, most of all where that element is among its competing phases.", "In our tests r²SCAN made most magnetic metals' net moments too large, a few by over half. A weak moment can be several times too large, and even a large one may not be real."], "caution": "Some of these results are doubtful; see the notes after them.", "values": {"magnetic_order": "ferromagnetic", "kind_of_order_is_decided_in_this_method": true, "net_moment_μB_per_formula_unit": 0.88, "magnetisation_T": 0.22, "site_moments_μB": {"Zr": -0.03, "Co": 0.97}, "spin_polarisation_at_fermi_level_percent": 22, "list_of_orders": [{"order": "parallel spins", "energy_meV_per_magnetic_atom": 0}, {"order": "spins opposed in none of the Co–Co pairs at 2.76 Å, none at 3.90 Å and half at 6.28 Å", "energy_meV_per_magnetic_atom": 9.9}, {"order": "spins opposed in none of the Co–Co pairs at 2.76 Å, none at 3.90 Å and all at 6.28 Å", "energy_meV_per_magnetic_atom": 20}, {"order": "spins opposed in half of the Co–Co pairs at 2.76 Å, all at 3.90 Å and none at 6.28 Å", "energy_meV_per_magnetic_atom": 22}, {"order": "spins opposed in all of the Co–Co pairs at 2.76 Å, none at 3.90 Å and all at 6.28 Å", "energy_meV_per_magnetic_atom": 66}]}, "structure": {"origin_choice": 2, "cell": {"a": 3.903, "c": 6.28}, "sites": [["Zr", "2c", 0.25, 0.25, 0.3071], ["Co", "2a", 0.75, 0.25, 0], ["Ge", "2c", 0.25, 0.25, 0.7704]], "relaxed_in": "r²SCAN", "starting_structure": "a calculated one from the Alexandria database"}, "ground_state": {"method": "r²SCAN", "program": "dft", "energy_above_hull_meV_per_atom": 24}, "notes_on_the_results": {"notes": ["By their coarse meshes of k-points, the list's energies can be several meV off.", "The crystal lies 24 meV per atom above another structure of this formula, one from the Materials Project in space group Pnma.", "This is the lowest state found from ten collinear starts. The list's distances and energies, per Co, are from rougher runs with fewer k-points, on the structure relaxed from parallel spins. With the two compared states relaxed and with the full k-points, the best other state of short period (spins opposed in half of the pairs at 2.76 Å, all at 3.90 Å and none at 6.28 Å) lies 11.8 meV per Co higher. An order that turns over less often, as with two layers up and two down, or unevenly, as with one spin in four, lies closer to parallel spins, at +9.9 meV per Co in the rougher runs, but isn't counted as the best other state. The list leaves out further states, from +28 up."]}}